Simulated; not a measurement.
{"formula": "Hf2NiRuSb2", "space_group": "I-42d", "property": "electric field gradients and quadrupole couplings", "method": {"name": "r²SCAN", "program": "our DFT code", "known_error": "In our tests on 74 crystals, 83 quadrupole couplings of various elements lay typically 10% from the measured ones, and within 25% four times in five, though small ones can be far off."}, "notes": ["The gradients are for atoms at rest. Vzz is the tensor's principal value of largest size. A coupling is the size of eQVzz/h, for the isotope's tabulated quadrupole moment Q (Stone, IAEA, INDC(NDS)-0833, 2021).", "Spin–orbit coupling is left out, which can move the gradients at and beside Hf and Sb. In our tests it moved some heavy elements' by next to nothing, and Bi's in Bi₂Se₃ by over half.", "The gradient at Ni is less sure than the known error says. In our repeats of gradients over 0.3 × 10²¹ V/m² that passed our other checks, our DFT code's and VASP's sizes differed by over a quarter at 17 of 48 sites of Ni and 12 of 44 of Ir, against 4% of all others."], "caution": "Some of these results are doubtful; see the notes after them.", "values": {"sites": {"Hf": {"Vzz_1e21_V_per_m2": 9.15, "asymmetry": 0.85, "isotope": "177Hf", "quadrupole_coupling_size_MHz": 745, "highest_NQR_line_MHz": 147}, "Ni": {"Vzz_1e21_V_per_m2": -0.167, "asymmetry": 0.0, "isotope": "61Ni", "quadrupole_coupling_size_MHz": 0.656, "highest_NQR_line_MHz": 0.328}, "Ru": {"Vzz_1e21_V_per_m2": 0.36, "asymmetry": 0.0, "isotope": "101Ru", "quadrupole_coupling_size_MHz": 4.03, "highest_NQR_line_MHz": 1.21}, "Sb": {"Vzz_1e21_V_per_m2": -6.92, "asymmetry": 0.99, "isotope": "121Sb", "quadrupole_coupling_size_MHz": 90.9, "highest_NQR_line_MHz": 24.1}}}, "structure": {"cell": {"a": 6.184, "c": 12.343}, "sites": [["Hf", "8d", 0.2479, 0.25, 0.125], ["Ni", "4a", 0, 0, 0], ["Ru", "4b", 0, 0, 0.5], ["Sb", "8d", 0.7551, 0.25, 0.125]], "relaxed_in": "r²SCAN", "starting_structure": "a calculated one from the Open Quantum Materials Database"}, "ground_state": {"method": "r²SCAN", "program": "our DFT code", "energy_above_hull_meV_per_atom": 0, "magnetic_order": "none"}, "notes_on_the_results": {"notes": ["By Löwdin's projections, Sb's p orbital along the axis of Vzz holds 1.24 electrons, and the two across it 1.22 each on average. These counts move charge from anions to cations, so they compare only between sites with like neighbours, and to about 0.03 electron. In our tests an imbalance of under 0.2 electron followed the gradient poorly.", "Where the asymmetry is near 1, Vzz's sign and axis say little.", "The remaining notes are on the crystal's structure and ground state.", "Without spin–orbit coupling, a narrow gap in r²SCAN of a compound of Sb, Te, Hg or Tl can be too wide as well as too narrow."]}, "run_times": {"this_property": ["Our DFT code, r²SCAN single point with electric field gradients (12 atoms, 144 k-points): 53 s on 4 vCPUs (AMD EPYC).", "Our DFT code, r²SCAN single point (12 atoms, 144 k-points): 72 s on 4 vCPUs (AMD EPYC).", "Together these used 8.3 vCPU-minutes."]}}